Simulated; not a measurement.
{"material": "amorphous Ta₃₆Ti₂₉Nb₂₈Te₇ oxide", "family": "optical oxide films and glasses", "design": {"base": "Ta", "second": "Ti", "second_percent": 29, "third": "Nb", "third_percent": 28, "fourth": "Te", "fourth_percent": 7}, "nominal_atomic_percent": {"Nb": 8.43, "O": 69.88, "Ta": 10.84, "Te": 2.11, "Ti": 8.73}, "method": "One cell of this glass, which learned potentials quenched from the melt and DFT then relaxed. One cell's values scatter about the glass's. Springs kept the hot anions from pairing. So fast a quench leaves more disorder than a real glass has, and the composition may really crystallise or unmix. VASP then calculated the cells in r²SCAN+rVV10 at one k-point, without spin. A cell counts as relaxed if no force is over 0.15 eV/Å. A learned potential proposes how the ions follow a strain or a field, and directions in which it slides are pinned. That can leave one cell's modulus a fifth too high. The moduli are Voigt's averages, an upper bound. Neighbours are counted within 1.32 times the cation's usual distance to its three nearest anions, and their means are over the cations. The mean bond length averages each kind of bond's median. The formation energy is from the elements' crystals and molecules, whose runs had their own cutoff and k-meshes, with no correction. The electrons' responses are plain r²SCAN's. The spectrum is of independent electrons on a finer mesh, with the empty bands raised by HSE06's shift. Tauc's line is fitted where α is 30,000 to 200,000 per cm, and no gap is given where it ends well below the cells' lowest transitions. The index is at 633 nm, from ε∞ in a finite field, with that spectrum's dispersion.", "check_against_measurements": {"summary": "Against measurements on dense films and bulk glasses of oxides and oxynitrides, this method's mean error, and its root-mean-square error in a change, were: density 1% low and 5% (45 cases); Young's modulus 18% low and 21% (29 cases); index 1% high and 3% (34 cases); dielectric constant κ 3% low and 37% (76 cases); Tauc gap 13% low and 23% (31 cases, and 1 with no value). Over amorphous materials of all sorts, they were 1% high and 2% for 50 bond lengths, and 1% high and 13% for 53 coordination numbers. No formation energy or thermal conductivity was compared.", "properties": {"density": {"bar": "met", "least_change_taken_as_resolved": "12%"}, "Young's modulus": {"bar": "missed, with an error in a change of 21% (23% among films), against a bar of 11% and 64% for predicting no change", "least_change_taken_as_resolved": "26%"}, "refractive index": {"bar": "missed, with an error in a change of 4.1% among films, against a bar of 3.5% and 19% for predicting no change", "least_change_taken_as_resolved": "7%"}, "dielectric constant κ": {"bar": "missed, with an error in a change of 37% (45% among films), against a bar of 15% and 90% for predicting no change", "least_change_taken_as_resolved": "57%"}, "Tauc gap": {"bar": "missed, with an error in a change of 23%, against a bar of 9% and 39% for predicting no change", "least_change_taken_as_resolved": "26%"}, "mean bond length": {"bar": "missed, with an error in a change of 2.7% among films, against a bar of 2% and 22% for predicting no change", "least_change_taken_as_resolved": "4%"}, "mean coordination number": {"bar": "missed, with an error in a change of 13% (15% among films), against a bar of 10% and 69% for predicting no change", "least_change_taken_as_resolved": "17%"}}}, "atoms_in_the_cell": {"Nb": 9, "O": 70, "Ta": 11, "Te": 2, "Ti": 8}, "density_g_per_cm3": 5.562, "youngs_modulus_gpa": 71.254, "mean_coordination": 5.5, "mean_bond_length_angstrom": 1.962, "formation_energy_ev_per_atom": -2.898, "bulk_modulus_gpa": 47.01, "shear_modulus_gpa": 28.561, "failures": [], "structure_from_the_learned_potential": {"cubic_cell_side_angstrom": 11.152, "positions_angstrom": {"Nb": [[9.214, 1.839, 0.068], [5.285, 1.666, 1.087], [7.336, 7.637, 10.034], [9.403, 4.074, 3.309], [10.52, 10.087, 1.373], [9.813, 3.466, 6.523], [5.316, 8.234, 6.982], [11.101, 0.942, 4.595], [2.279, 7.176, 5.201]], "O": [[0.82, 0.133, 6.051], [3.83, 8.371, 0.787], [6.758, 1.295, 2.59], [5.257, 7.354, 3.254], [3.043, 1.756, 6.214], [7.259, 0.193, 5.223], [6.805, 0.905, 8.222], [10.012, 4.653, 4.995], [1.18, 9.442, 1.514], [8.798, 6.65, 9.035], [9.343, 10.68, 7.47], [4.259, 5.643, 1.023], [3.695, 8.339, 5.604], [10.776, 10.098, 10.555], [4.062, 5.3, 8.891], [4.029, 2.71, 0.045], [6.285, 9.801, 3.039], [2.191, 3.79, 7.969], [7.54, 6.573, 5.35], [1.801, 6.655, 1.41], [9.107, 5.134, 7.238], [10.629, 3.431, 8.187], [4.382, 10.835, 5.284], [0.24, 5.911, 8.543], [8.799, 3.372, 1.347], [8.416, 3.788, 9.994], [8.135, 2.669, 7.355], [5.268, 2.205, 5.059], [4.793, 11.148, 0.738], [4.319, 9.267, 8.201], [6.022, 4.382, 10.379], [4.405, 2.155, 2.771], [9.492, 1.643, 5.705], [0.366, 9.495, 7.892], [2.754, 6.094, 3.784], [2.193, 0.769, 1.211], [9.543, 8.865, 2.089], [10.594, 5.09, 10.846], [5.435, 7.716, 9.997], [0.816, 8.335, 5.126], [11.057, 0.276, 2.699], [10.958, 1.999, 0.534], [2.2, 6.183, 6.717], [7.862, 3.209, 4.096], [9.432, 1.147, 9.474], [4.993, 2.805, 8.514], [0.461, 2.748, 5.875], [6.092, 3.676, 1.728], [2.819, 10.114, 10.519], [1.019, 1.006, 8.66], [5.596, 4.783, 4.254], [8.935, 0.292, 1.03], [6.613, 4.58, 7.848], [1.655, 3.618, 1.715], [3.072, 8.611, 3.104], [9.681, 8.058, 6.469], [5.044, 6.435, 6.79], [7.792, 5.422, 2.61], [10.634, 5.264, 2.369], [6.081, 8.937, 5.489], [7.073, 8.024, 7.882], [6.833, 1.958, 10.842], [10.565, 2.594, 3.328], [1.796, 1.471, 3.854], [3.775, 10.85, 3.027], [10.051, 10.448, 4.783], [2.444, 7.372, 9.358], [2.141, 4.884, 10.474], [7.571, 6.371, 0.29], [7.955, 9.141, 10.566]], "Ta": [[4.644, 9.392, 4.069], [8.058, 0.747, 6.839], [3.688, 8.584, 9.92], [0.807, 5.139, 1.04], [6.813, 2.788, 8.989], [10.789, 10.902, 8.911], [7.392, 4.522, 0.661], [4.062, 4.515, 10.733], [8.415, 6.894, 6.974], [2.929, 10.096, 1.379], [1.635, 2.199, 7.255]], "Te": [[7.7, 10.985, 3.332], [4.819, 4.463, 7.298]], "Ti": [[1.126, 1.865, 2.052], [9.89, 5.037, 9.186], [1.96, 5.672, 8.619], [6.033, 3.063, 3.698], [6.579, 6.181, 3.801], [3.769, 1.212, 4.475], [3.483, 6.956, 2.189], [10.935, 9.497, 6.109]]}}, "structure_relaxed_by_dft": {"cubic_cell_side_angstrom": 11.103, "positions_angstrom": {"Nb": [[9.181, 1.83, 0.056], [5.272, 1.611, 1.088], [7.251, 7.663, 9.937], [9.379, 4.072, 3.28], [10.477, 10.034, 1.404], [9.748, 3.443, 6.499], [5.275, 8.232, 7.079], [11.079, 0.971, 4.593], [2.292, 7.12, 5.158]], "O": [[0.823, 0.23, 6.133], [3.86, 8.337, 0.689], [6.701, 1.244, 2.61], [5.258, 7.311, 3.203], [3.062, 1.778, 6.204], [7.227, 0.16, 5.228], [6.758, 0.843, 8.215], [9.94, 4.649, 4.985], [1.191, 9.415, 1.574], [8.724, 6.651, 9.005], [9.374, 10.593, 7.447], [4.252, 5.597, 0.967], [3.736, 8.221, 5.545], [10.679, 9.971, 10.543], [4.01, 5.258, 8.838], [4.003, 2.641, 0.065], [6.361, 9.705, 3.076], [2.121, 3.748, 7.953], [7.539, 6.584, 5.294], [1.803, 6.659, 1.345], [9.01, 5.098, 7.225], [10.531, 3.401, 8.18], [4.316, 10.762, 5.301], [0.189, 5.886, 8.467], [8.766, 3.373, 1.325], [8.345, 3.751, 9.944], [8.077, 2.613, 7.35], [5.292, 2.168, 5.071], [4.783, 11.053, 0.661], [4.023, 9.298, 8.027], [5.969, 4.31, 10.305], [4.384, 2.176, 2.789], [9.431, 1.623, 5.682], [0.46, 9.433, 7.907], [2.773, 6.08, 3.7], [2.229, 0.774, 1.243], [9.476, 8.854, 2.169], [10.502, 5.069, 10.806], [5.346, 7.791, 9.585], [0.901, 8.364, 5.122], [11.01, 0.321, 2.687], [10.935, 1.991, 0.524], [2.235, 6.113, 6.675], [7.846, 3.185, 4.045], [9.393, 1.109, 9.424], [4.906, 2.786, 8.471], [0.447, 2.763, 5.859], [6.073, 3.637, 1.716], [2.671, 10.092, 10.477], [1.059, 0.995, 8.721], [5.586, 4.777, 4.272], [8.898, 0.307, 1.051], [6.556, 4.505, 7.785], [1.67, 3.631, 1.723], [3.13, 8.596, 3.038], [9.736, 7.995, 6.432], [5.092, 6.426, 6.855], [7.775, 5.411, 2.563], [10.597, 5.275, 2.353], [6.048, 8.9, 5.552], [7.148, 8.123, 7.801], [6.803, 1.919, 10.818], [10.574, 2.609, 3.326], [1.813, 1.442, 3.865], [3.872, 10.815, 2.998], [10.084, 10.404, 4.782], [2.347, 7.313, 9.328], [2.091, 4.829, 10.417], [7.345, 6.381, 0.245], [7.835, 9.16, 10.532]], "Ta": [[4.688, 9.342, 4.075], [8.038, 0.693, 6.849], [3.549, 8.601, 9.789], [0.813, 5.131, 1.006], [6.737, 2.744, 8.941], [10.789, 10.823, 8.918], [7.336, 4.515, 0.642], [4.015, 4.438, 10.653], [8.404, 6.896, 6.929], [2.953, 10.04, 1.377], [1.617, 2.121, 7.234]], "Te": [[7.716, 10.947, 3.359], [4.766, 4.445, 7.244]], "Ti": [[1.131, 1.873, 2.035], [9.806, 5.019, 9.141], [1.909, 5.61, 8.552], [5.995, 3.059, 3.697], [6.574, 6.167, 3.769], [3.771, 1.202, 4.466], [3.501, 6.926, 2.124], [10.938, 9.469, 6.139]]}}, "run_times": ["melt and quench on the learned potential PET-MAD-S 1.6 (with VASP's single points, to correct its pressure), 6 runs (99 to 103 atoms): 4,501 to 12,977 s each on 4 vCPUs (AMD EPYC, Intel Xeon).", "r²SCAN+rVV10 relaxation in VASP, 6 runs (99 to 103 atoms): 997 to 5,837 s each on 16 vCPUs (AMD EPYC, Intel Xeon).", "r²SCAN response to a field in VASP, 4 runs (103 atoms): 1,398 to 3,985 s each on 16 vCPUs (AMD EPYC, Intel Xeon).", "r²SCAN+rVV10 force constants in VASP, 4 runs (103 atoms): 784 to 1,145 s each on 16 vCPUs (AMD EPYC, Intel Xeon).", "r²SCAN+rVV10 elastic constants in VASP, 6 runs (99 to 103 atoms): 1,402 to 1,668 s each on 16 vCPUs (AMD EPYC, Intel Xeon).", "HSE06 levels in VASP, 4 runs (103 atoms): 232 to 419 s each on 16 vCPUs (AMD EPYC, Intel Xeon).", "r²SCAN optical spectrum in VASP, 4 runs (103 atoms): 831 to 1,450 s each on 16 vCPUs (AMD EPYC)."]}